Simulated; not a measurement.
{"formula": "SmPtSi", "space_group": "I4_1md", "property": "plasma frequency and Fermi velocity", "method": {"name": "r²SCAN", "program": "Our DFT code and BoltzTraP2 26.3.1", "known_error": "In our tests on 28 metals, its plasma frequencies missed the measured ones by 13% in the median and were mostly too high, most of all in the magnets Fe and FeSn, at 1.7 and 2.6 times the measured."}, "notes": ["BoltzTraP2 interpolated the bands from 387 irreducible k-points. The sums over the Fermi surface are at 300 K, without spin–orbit coupling. The plasma frequency is Drude's, unscreened. All electrons are taken to have one mean free path λ, which isn't calculated. Correlations that make electrons heavier are left out.", "The remaining notes are on the crystal's structure and ground state.", "Sm is calculated as trivalent, with its 4f electrons held in the core, so their moment and levels are left out. Its PAW file is pslibrary's, regenerated with an added f projector that was set by agreement with VASP.", "The ground state's values with spin–orbit coupling are our DFT code's without it, plus the changes that VASP finds in r²SCAN, since our DFT code can't add it with our PAW files that hold 4f electrons in the core."], "structure": {"cell": {"a": 4.168, "c": 14.339}, "sites": [["Sm", "4a", 0, 0, 0], ["Pt", "4a", 0, 0, 0.4124], ["Si", "4a", 0, 0, 0.5803]], "relaxed_in": "r²SCAN", "starting_structure": "a calculated one from the Materials Project"}, "values": {"plasma_frequency_eV": 3.89, "rms_fermi_velocity_1e5_m_per_s": 4.43, "resistivity_times_mean_free_path_1e-16_ohm_m2": 15.3, "lowest_plasma_frequency_eV": 3.62, "highest_plasma_frequency_eV": 4.01, "resistivity_times_mean_free_path_along_best_axis_1e-16_ohm_m2": 13.8, "resistivity_times_mean_free_path_along_worst_axis_1e-16_ohm_m2": 19.6}, "ground_state": {"method": "r²SCAN", "program": "our DFT code", "energy_above_hull_meV_per_atom": 0, "magnetic_order_without_4f_moments": "none"}, "notes_on_the_results": {"notes": ["The plasma frequency is 4.01 eV in the ab plane and 3.62 along c, with a root mean square of 3.89.", "The resistivity times λ is 13.8 × 10⁻¹⁶ Ω m² in the ab plane and 19.6 along c, with a harmonic mean of 15.3."]}, "run_times": {"this_property": ["Our DFT code, r²SCAN single point with band energies, 2 runs (6 atoms, 400 k-points): 16 s (bands at 65 k-points) and 20 s (bands at 161 k-points) on 4 vCPUs (AMD EPYC).", "Our DFT code, r²SCAN single point with band energies, 3 runs (6 atoms, 400 k-points): from 11 s to 14 s (both of those: bands at 320 k-points) on 16 vCPUs (AMD EPYC), summing to 37 s.", "BoltzTraP2, band interpolation and Boltzmann transport, 3 runs (6 atoms, 7 bands): from 3 s (65 irreducible k-points) to 6 s (387 irreducible k-points) on 4 vCPUs (AMD EPYC), summing to 13 s.", "Together these used 13 vCPU-minutes."]}}